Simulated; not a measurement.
{"formula": "MgTe", "space_group": "Pmmn", "property": "orbital make-up of the electronic states", "method": {"name": "r²SCAN+rVV10, with Löwdin's projections of the states", "program": "our DFT code", "known_error": "In our tests on 61 crystals, our DFT code and VASP agreed within 0.05 eV on a centre and 1 point on a share nine times in ten, but another choice of orbitals often changes a share by 10 to 60% of itself, and typically moves a centre by 0.1 eV, or by 0.3 for an early metal's d and 0.7 for a metal's p."}, "notes": ["Our DFT code projects the states on free atoms' orbitals, made orthogonal by Löwdin's method, and our own script averages over energy, so counts and shares are approximate.", "A shell's centre is the mean energy of the middle 80% of its filled states, over all its element's atoms, and its marks are the means around their 10% and 90% points. Its count includes its share of the bonds, so a formally empty shell has one too.", "Energies are from the valence-band top, and states are counted down to −17 eV. A shell may have gaps between its marks, so its centre is a mean and needn't be a level. Weight in a distant band can pull a mark far out, and the centre too.", "The shares of the highest filled and the lowest empty state are means over any states that are degenerate with them. Those within 0.3 eV can differ, since a flatter band nearby can outweigh that state.", "These states are calculated without spin–orbit coupling, which would split Te 5p.", "The remaining notes are on the crystal's structure and ground state.", "The gap in r²SCAN+rVV10 is typically 20 to 30% too narrow, by our tests.", "With spin–orbit coupling a gap in r²SCAN+rVV10 is usually too narrow, so it needn't be nearer the real one than the gap without."], "caution": "Some of these results are doubtful; see the notes after them.", "values": {"filled_shells": {"Te 5s": {"electrons_per_atom": 1.9, "centre_eV": -9.94, "lower_mark_eV": -10.3, "upper_mark_eV": -9.2}, "Te 5p": {"electrons_per_atom": 5.3, "centre_eV": -1.41, "lower_mark_eV": -3.0, "upper_mark_eV": -0.4}}, "shares_within_0.3_eV_of_the_valence_band_top_percent": {"Te 5p": 97, "the rest": 3}, "shares_within_0.3_eV_of_the_conduction_band_bottom_percent": {"Te 5s": 8, "Te 5p": 3, "the rest": 89}, "shares_of_the_highest_filled_state_percent": {"Te 5p": 98, "the rest": 2}, "shares_of_the_lowest_empty_state_percent": {"Te 5s": 28, "Te 5p": 3, "the rest": 69}}, "structure": {"origin_choice": 2, "cell": {"a": 4.537, "b": 14.079, "c": 6.589}, "sites": [["Mg", "2a", 0.25, 0.25, 0.0565], ["Mg", "4e", 0.25, 0.5986, 0.4511], ["Te", "2b", 0.25, 0.75, 0.1831], ["Te", "4e", 0.25, 0.0892, 0.3012]], "relaxed_in": "r²SCAN+rVV10", "starting_structure": "a calculated one from the Alexandria database"}, "ground_state": {"method": "r²SCAN+rVV10", "program": "our DFT code", "energy_above_hull_meV_per_atom": 75, "magnetic_order": "none"}, "notes_on_the_results": {"notes": ["The rest of the states lies in shells that aren't named, such as most elements' outer s, or in no orbital, as between the atoms. At the conduction-band bottom it is so large that the named shells are a poor description. Most metals' empty p shells aren't projected on, so their neighbours' counts and shares take in part of that weight.", "The remaining notes are on the crystal's structure and ground state.", "The crystal lies 75 meV per atom above another structure of this formula, a measured one (COD 1538744) in space group P6_3mc."]}, "run_times": {"this_property": ["Our DFT code, r²SCAN+rVV10 single point with density of states (12 atoms, 72 k-points, 432-point k-mesh for the density of states): 28 s on 16 vCPUs (AMD EPYC)."]}}